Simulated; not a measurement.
{"formula": "BaSr3S4", "space_group": "Cmmm", "property": "lattice thermal conductivity", "of": {"temperature_K": 600}, "method": {"name": "the phonons' Boltzmann equation with three-phonon, four-phonon and isotope scattering, and wave-like tunnelling between branches, on forces from r²SCAN+rVV10", "program": "The DFT code, phono3py 4.13 and FourPhonon 1.3, with our own scripts for the force constants", "known_error": "In our test of r²SCAN near 300 K on 44 crystals that are bonded in three dimensions, it lay typically 13% above single crystals' measured values and 50% above polycrystals', and one in ten was off by a factor of 2."}, "notes": ["Ba and Sr are ordered here on sites with like surroundings, over which a real sample may mix them at random. The conductivity is the ordered model's. Scattering by disorder is left out, so the disordered alloy's may be several times lower, above all where it mixes unlike masses.", "The conductivity is a mean over directions, for the perfect lattice as it is at 0 K, whether or not that survives to this temperature.", "The force constants were fitted to the forces in 140 randomly displaced supercells, with Born charges found by perturbation theory with r²SCAN.", "The strongest bonds set the cubic forces' share, which says little of a loosely held atom.", "The carriers' medians are weighted by the heat that each mode carries, and that of the free path needn't be the product of the other two. These medians follow whichever modes still carry the heat, so more scattering can raise them.", "Branches are counted from the lowest at each wavevector.", "The phonons' mesh has 1,530 wavevectors, and a listed mode's share of the heat is that of all its equivalent wavevectors together. The modes nearest Γ also stand for the longer waves that the mesh misses, so their shares, and those of the lowest frequencies, depend on the mesh.", "Tunnelling between branches is in the conductivity, and is left out of the shares of the heat and of the medians.", "An element's sites are numbered in the order in which the structure lists them.", "Wavevectors q are in the reciprocal axes of the conventional cell. After ≡ comes the shortest equivalent one.", "The remaining notes are on the crystal's structure and ground state.", "The gap in r²SCAN+rVV10 is typically 20 to 30% too narrow, by our tests."], "structure": {"cell": {"a": 8.655, "b": 12.23, "c": 4.321}, "sites": [["Ba", "2a", 0, 0, 0], ["Sr", "2b", 0.5, 0, 0], ["Sr", "4f", 0.25, 0.25, 0.5], ["S", "4h", 0.2598, 0, 0.5], ["S", "4i", 0, 0.2547, 0]], "relaxed_in": "r²SCAN+rVV10", "starting_structure": "a calculated one from the Alexandria database"}, "values": {"conductivity_W_per_m_K": 3.3, "conductivity_by_axis_W_per_m_K": {"a": 3.2, "b": 3.0, "c": 3.7}, "isotopically_pure_conductivity_W_per_m_K": 3.3, "conductivity_in_100_nm_grains_W_per_m_K": 2.1, "conductivity_by_axis_within_one_100_nm_grain_W_per_m_K": {"a": 2.1, "b": 1.9, "c": 2.4}, "frequency_below_which_heat_is_carried_in_100_nm_grains_cm-1": {"50%": 68, "90%": 139}, "percent_of_heat_by_the_lowest_three_branches_in_100_nm_grains": 65, "lattice_thermal_diffusivity_mm2_per_s": 2.3, "isochoric_heat_capacity_MJ_per_m3_K": 1.43, "heat_carriers": {"median_free_path_nm": 34, "median_speed_km_per_s": 2.4, "median_lifetime_ps": 12, "percent_of_heat_capacity_that_carries_half_the_heat": 0.87}, "frequency_below_which_heat_is_carried_cm-1": {"50%": 45, "90%": 126}, "percent_of_heat_by_frequency_cm-1": {"0 to 20": 18, "20 to 40": 26, "40 to 60": 18, "60 to 80": 14, "80 to 100": 7, "100 to 120": 5, "120 to 140": 6, "140 to 160": 4, "over 160": 3}, "percent_of_heat_by_branch": {"1": 42, "2": 19, "3": 16, "4": 2, "5": 2, "6": 1, "7 to 24": 17}, "modes_that_carry_the_most_heat": [{"branch": 1, "at": "q = (1/9, 1/5, 1/17)", "equivalent_wavevectors": 8, "frequency_cm-1": 21, "speed_km_per_s": 2.5, "lifetime_ps": 140, "percent_of_heat": 3.9}, {"branch": 1, "at": "q = (1/9, 0, 1/17)", "equivalent_wavevectors": 4, "frequency_cm-1": 15, "speed_km_per_s": 2.4, "lifetime_ps": 250, "percent_of_heat": 3.2}, {"branch": 1, "at": "q = (0, 0, 1/17)", "equivalent_wavevectors": 2, "frequency_cm-1": 12, "speed_km_per_s": 2.5, "lifetime_ps": 350, "percent_of_heat": 2.9}, {"branch": 2, "at": "q = (0, 1/5, 0)", "equivalent_wavevectors": 2, "frequency_cm-1": 14, "speed_km_per_s": 2.5, "lifetime_ps": 280, "percent_of_heat": 2.8}, {"branch": 1, "at": "q = (0, 1/5, 0)", "equivalent_wavevectors": 2, "frequency_cm-1": 14, "speed_km_per_s": 2.4, "lifetime_ps": 280, "percent_of_heat": 2.8}, {"branch": 2, "at": "q = (1/9, 0, 1/17)", "equivalent_wavevectors": 4, "frequency_cm-1": 16, "speed_km_per_s": 2.5, "lifetime_ps": 190, "percent_of_heat": 2.6}, {"branch": 1, "at": "q = (1/9, 0, 0)", "equivalent_wavevectors": 2, "frequency_cm-1": 11, "speed_km_per_s": 2.5, "lifetime_ps": 340, "percent_of_heat": 2.6}, {"branch": 3, "at": "q = (1/9, 0, 0)", "equivalent_wavevectors": 2, "frequency_cm-1": 21, "speed_km_per_s": 4.9, "lifetime_ps": 51, "percent_of_heat": 1.4}], "heat_capacity_weighted_anharmonic_linewidth_percent_of_frequency": 3.6, "that_linewidth_without_four_phonon_scattering_percent": 2.0, "cubic_forces_at_classical_thermal_displacements_percent_of_harmonic": 26, "four_phonon_percent_of_heat_carrying_phonons_scattering": 12, "tunnelling_percent_of_conductivity": 5}, "ground_state": {"method": "r²SCAN+rVV10", "program": "dft", "energy_above_hull_meV_per_atom": 16, "magnetic_order": "none"}, "notes_on_the_results": {"notes": ["The conductivity would be 15% higher without four-phonon scattering, and unchanged in the relaxation-time approximation.", "Our own correction for the longest sound waves, which phono3py's mesh samples poorly, gives 11% of the conductivity.", "The grains' walls are taken to scatter every phonon. The conductivity in grains includes 0.17 W/(m K) of tunnelling, which was calculated again with the walls' scattering added to the modes' widths. The values by axis within one grain include tunnelling.", "Tunnelling isn't calculated again for the mean values without four-phonon scattering and with one isotope of each element, but is held at 0.17 W/(m K).", "By the fitted force constants, the lowest optical mode at Γ is 78 cm⁻¹, moving the atoms mostly along a, with 48% of its kinetic energy on Sr (43% on Sr2), 36% on Ba and 15% on S (11% on S2); and the lowest mode of the waves that double the cell, at the zone-boundary point q = (1, 0, 0) ≡ (0, 1, 0), is 54 cm⁻¹, moving the atoms mostly along c, with 59% of its kinetic energy on Ba, 24% on Sr (24% on Sr1) and 17% on S (17% on S1). A mode can be low because its atoms are heavy, so these shares needn't show which atom is held most loosely.", "A separate calculation of its harmonic spectrum, by frozen waves, found no imaginary mode at its own wavevectors."]}, "run_times": {"this_property": ["Drawing of randomly displaced supercells: 1 s on 4 vCPUs (AMD EPYC).", "r²SCAN+rVV10 single point, 124 runs: from 6 s (32 atoms, 2×2×2 k-mesh) to 14 s (40 atoms, 12 k-points) on 16 vCPUs (AMD EPYC), summing to 19 min.", "r²SCAN+rVV10 single point, 20 runs (24 atoms): from 7 s to 15 s (both of those: 2×2×2 k-mesh) on 4 vCPUs (AMD EPYC), summing to 3.9 min.", "r²SCAN DFPT permittivity and Born charges with their ground state (8 atoms, 80 k-points, further k-points of its own for the field's response): 8 s on 16 vCPUs (AMD EPYC).", "phono3py and FourPhonon, phonon Boltzmann transport with three-phonon scattering and randomly sampled four-phonon processes, after a fit of force constants to given forces (8 atoms, 1,530 three-phonon q-points): 3.5 min on 16 vCPUs (AMD EPYC).", "Together these used 6.2 vCPU-hours."]}}